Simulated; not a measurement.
{"formula": "Ge4SeS3", "space_group": "P-1", "property": "orbital make-up of the electronic states", "method": {"name": "r²SCAN+rVV10, with Löwdin's projections of the states", "program": "our DFT code", "known_error": "In our tests on 61 crystals, our DFT code and VASP agreed within 0.05 eV on a centre and 1 point on a share nine times in ten, but another choice of orbitals often changes a share by 10 to 60% of itself, and typically moves a centre by 0.1 eV, or by 0.3 for an early metal's d and 0.7 for a metal's p."}, "notes": ["Our DFT code projects the states on free atoms' orbitals, made orthogonal by Löwdin's method, and our own script averages over energy, so counts and shares are approximate.", "A shell's centre is the mean energy of the middle 80% of its filled states, over all its element's atoms, and its marks are the means around their 10% and 90% points. Its count includes its share of the bonds, so a formally empty shell has one too.", "Energies are from the valence-band top, and states are counted down to −17 eV. A shell may have gaps between its marks, so its centre is a mean and needn't be a level. Weight in a distant band can pull a mark far out, and the centre too.", "The shares of the highest filled and the lowest empty state are means over any states that are degenerate with them. Those within 0.3 eV can differ, since a flatter band nearby can outweigh that state.", "The rest of the states lies in shells that aren't named, such as most elements' outer s, or in no orbital, as between the atoms.", "These states are calculated without spin–orbit coupling, which would split Se 4p.", "The remaining notes are on the crystal's structure and ground state.", "The gap in r²SCAN+rVV10 is typically 20 to 30% too narrow, by our tests."], "values": {"filled_shells": {"Ge 4s": {"electrons_per_atom": 1.8, "centre_eV": -6.83, "lower_mark_eV": -11.7, "upper_mark_eV": -1.1}, "Ge 4p": {"electrons_per_atom": 2.0, "centre_eV": null, "lower_mark_eV": null, "upper_mark_eV": -1.2}, "Se 4p": {"electrons_per_atom": 4.3, "centre_eV": -3.17, "lower_mark_eV": -7.2, "upper_mark_eV": -0.9}, "S 3p": {"electrons_per_atom": 4.4, "centre_eV": -3.56, "lower_mark_eV": -7.6, "upper_mark_eV": -1.2}}, "shares_within_0.3_eV_of_the_valence_band_top_percent": {"S 3p": 38, "Ge 4s": 26, "Se 4p": 21, "Ge 4p": 14, "the rest": 2}, "shares_within_0.3_eV_of_the_conduction_band_bottom_percent": {"Ge 4p": 60, "S 3p": 12, "Ge 4s": 8, "Se 4p": 5, "the rest": 15}, "shares_of_the_highest_filled_state_percent": {"S 3p": 44, "Ge 4s": 22, "Se 4p": 19, "Ge 4p": 12, "the rest": 2}, "shares_of_the_lowest_empty_state_percent": {"Ge 4p": 67, "Ge 4s": 9, "S 3p": 8, "Se 4p": 2, "the rest": 13}}, "structure": {"cell": {"a": 5.772, "b": 5.772, "c": 11.264, "alpha": 101.97, "beta": 101.65, "gamma": 101.43}, "sites": [["Ge", "2i", 0.114, 0.2517, 0.117], ["Ge", "2i", 0.2436, 0.624, 0.6295], ["Ge", "2i", 0.2426, 0.8628, 0.3712], ["Ge", "2i", 0.3783, 0.2492, 0.8776], ["Se", "2i", 0.2989, 0.2984, 0.3498], ["S", "2i", 0.194, 0.2135, 0.6569], ["S", "2i", 0.2077, 0.6945, 0.1495], ["S", "2i", 0.2967, 0.8087, 0.8512]], "relaxed_in": "r²SCAN+rVV10", "starting_structure": "an ordered model of a disordered alloy, made by putting other elements into a structure from the Materials Project or the Crystallography Open Database and relaxing it with the learned potential PET-OMat"}, "ground_state": {"method": "r²SCAN+rVV10", "program": "our DFT code", "energy_above_hull_meV_per_atom": 27, "magnetic_order": "none"}, "notes_on_the_results": {"notes": ["Part of Ge 4p lies far down, among the s bands, which pull its lower mark down to −13.0 eV, and can pull its centre too, which comes out at −4.39 eV, so neither is given as a value."]}, "run_times": {"this_property": ["Our DFT code, r²SCAN+rVV10 single point with density of states (16 atoms, 75 k-points, 600-point k-mesh for the density of states): 40 s on 16 vCPUs (AMD EPYC)."]}}